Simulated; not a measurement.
{"formula": "Cs3Ag2MnBr9", "space_group": "P-3m1", "property": "altermagnetism and spin splitting", "method": {"name": "r²SCAN+U+rVV10 (U = 1.7 eV on Mn)", "program": "dft", "known_error": "Its classing of a given order agreed with a second analysis for all 137 antiferromagnets in our tests, so it is as sure as the calculated order and structure."}, "notes": ["The remaining notes are on the crystal's structure and ground state.", "r²SCAN+U+rVV10 can choose the wrong magnetic order, or give one to a crystal that really has none."], "caution": "The crystal's structure or ground state is in some doubt; see the notes after the results.", "structure": {"cell": {"a": 7.577, "c": 9.331}, "sites": [["Cs", "1a", 0, 0, 0], ["Cs", "2d", "1/3", "2/3", 0.333], ["Ag", "2d", "1/3", "2/3", 0.834], ["Mn", "1b", 0, 0, 0.5], ["Br", "3e", 0.5, 0, 0], ["Br", "6i", 0.1634, 0.8366, 0.6626]], "relaxed_in": "r²SCAN+U+rVV10 (U = 1.7 eV on Mn)", "starting_structure": "a calculated one from the Alexandria database"}, "values": {"is_altermagnet": false, "largest_spin_moment_within_a_sphere_μB": 4.35}, "ground_state": {"method": "r²SCAN+U+rVV10", "program": "dft", "energy_above_hull_meV_per_atom": 16, "magnetic_order": "antiferromagnetic"}, "notes_on_the_results": {"notes": ["In the calculated order, spins are parallel out to 7.58 Å, and opposed in all of the Mn–Mn pairs at 9.33 Å and in all at 12.02 Å. The real crystal's pattern can be another.", "It isn't an altermagnet, since a translation takes one spin's atoms to the other's, which makes the two spins' bands the same at every k-point. None of the orders that were searched is one.", "The remaining notes are on the crystal's structure and ground state.", "The ground state's Fermi level lies about 0.5 eV below a gap of about 2.2 eV, with 4 holes between them for every 30 atoms.", "The crystal comes out as a metal with its U, which suits insulators: a U favours moments, and an order of charges or orbitals that would open a gap can be missed."]}}